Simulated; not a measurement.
{"formula": "Hf2MnAl3", "space_group": "P6_3/mmc", "property": "relaxed structure and formation energy", "method": {"name": "r²SCAN", "program": "dft", "known_error": "On magnetic metals in our tests, it missed measured formation enthalpies by 0.08 eV per atom and volumes by 2% on average. Its competing phases and elements may have used any of our builds. Put on one zero, their energies agreed within 0.13 meV per atom in nine of ten, but about one magnetic run in fifty ended in another state."}, "notes": ["A learned potential took the relaxation's first steps, and DFT finished it. No distortion of lower symmetry was looked for, except any that an order of spins or orbitals brings, so the crystal may be unstable against one.", "The values with spin–orbit coupling rest on a further run, with no atom moved and the spins started along c. All the others leave it out.", "The hull is built from a list of measured and predicted phases of these elements, in the same method. Most of those were relaxed by a learned potential and then loosely by DFT, which in a few left the potential's cell as it was.", "In our tests the cohesive energies of 22 transition metals missed by 0.4 eV per atom on average, and a compound carries its elements' errors in proportion.", "The states at the Fermi level are averaged over about 0.1 eV.", "The formation energy is relative to hcp Hf, antiferromagnetic δ-Mn (lower in r²SCAN than its usual form) and fcc Al.", "r²SCAN can give a metal moments that are too large, or that the real one lacks, and can choose the wrong order."], "caution": "Some of these results are doubtful; see the notes after them.", "values": {"formation_energy_eV_per_atom": -0.489, "energy_above_hull_meV_per_atom": 0, "cohesive_energy_eV_per_atom": 4.94, "band_gap_eV": 0.0, "states_at_fermi_level_per_eV_per_atom": 0.46, "unenhanced_sommerfeld_coefficient_mJ_per_K2_per_mol_of_atoms": 1.08, "density_g_per_cm3": 8.05, "volume_Å3_per_atom": 16.94, "magnetic_order": "antiferromagnetic", "kind_of_order_is_decided_in_this_method": true, "net_moment_μB_per_formula_unit": 0.0, "formation_energy_with_spin_orbit_eV_per_atom": -0.491, "band_gap_with_spin_orbit_eV": 0.0, "states_at_fermi_level_with_spin_orbit_per_eV_per_atom": 0.46, "dimensions_of_bonding": 3, "is_polar": false, "nearest_neighbours_Å": {"Al–Al": 2.6, "Mn–Al": 2.62, "Hf–Al": 3.02}, "neighbours": {"Hf": "9 Al (3 at 3.02 and 6 at 3.09 Å), 3 Mn at 3.08 Å and 4 Hf (3 at 3.20 and 1 at 3.24 Å)", "Mn": "6 Al at 2.62 Å and 6 Hf at 3.08 Å [icosahedron]", "Al": "4 Al (2 at 2.60 and 2 at 2.66 Å), 2 Mn at 2.62 Å and 6 Hf (2 at 3.02 and 4 at 3.09 Å) [icosahedron]"}, "lowest_mixture_of_other_formulas": [{"formula": "HfAl2", "space_group": "P6_3/mmc", "share_of_atoms": 0.5, "formation_energy_eV_per_atom": -0.512, "structure_is_from": "the Materials Project"}, {"formula": "HfMnAl", "space_group": "Amm2", "share_of_atoms": 0.5, "formation_energy_eV_per_atom": -0.389, "structure_is_from": "the Materials Project"}], "energy_above_that_mixture_meV_per_atom": -39}, "structure": {"cell": {"a": 5.259, "c": 8.486}, "sites": [["Hf", "4f", "1/3", "2/3", 0.0594], ["Mn", "2a", 0, 0, 0], ["Al", "6h", 0.8316, 0.6632, 0.25]], "relaxed_in": "r²SCAN", "before_relaxation": {"source": "a calculated one from the Open Quantum Materials Database", "space_group": "P6_3/mmc", "cell": {"a": 5.199, "c": 8.407}, "sites": [["Hf", "4f", "1/3", "2/3", 0.0533], ["Mn", "2a", 0, 0, 0], ["Al", "6h", 0.8352, 0.6704, 0.25]]}}, "notes_on_the_results": {"notes": ["Another structure of this formula, one from Alexandria in space group R-3m, lies 10 meV per atom above the crystal.", "The relaxed crystal is itself among the listed phases, one from Alexandria.", "A non-collinear magnetic order, of which none was calculated, is likely to be lower.", "In its magnetic order, a distortion shifts atoms by up to 0.02 Å, which is averaged out in the structure that is given."]}, "run_times": {"relaxation_and_ground_state": ["The learned potential PET-OMat, first guess at the structure, which DFT may not use (12 atoms): 11 s on 4 vCPUs (AMD EPYC).", "r²SCAN single point, 6 runs (12 atoms, spin-polarised): from 13 s (75 k-points) to 21 s (294 k-points, light settings) on 4 vCPUs (AMD EPYC), summing to 1.7 min.", "r²SCAN single point, 7 runs (spin-polarised): from 13 s (24 atoms, 120 k-points, light settings) to 31 s (24 atoms, 224 k-points) on 16 vCPUs, summing to 2.2 min.", "r²SCAN relaxation, 3 runs (spin-polarised): from 14 s (12 atoms, 245 k-points, 6 steps) to 44 s (24 atoms, 90 k-points, 5 steps) on 16 vCPUs (AMD EPYC), summing to 75 s.", "r²SCAN single point with band energies (24 atoms, 224 k-points, bands at 135 k-points, spin-polarised): 68 s on 16 vCPUs (AMD EPYC).", "r²SCAN single point with density of states (24 atoms, 54 k-points, 432-point k-mesh for the density of states, spin-polarised): 36 s on 16 vCPUs (AMD EPYC).", "r²SCAN+SOC single point with density of states (24 atoms, 54 k-points, 432-point k-mesh for the density of states): 2.0 min on 16 vCPUs (AMD EPYC).", "Together these used 2.0 vCPU-hours."]}}